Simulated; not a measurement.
{"formula": "MnAl2O4", "space_group": "Fd-3m", "property": "relaxed structure and ground state", "method": {"name": "PBE+D3", "program": "dft", "in_general": "The crystal is relaxed with density functional theory in a plane-wave PAW code, using PBE+D3, with spin. That is PBE, a GGA functional, with the D3(BJ) correction for dispersion forces. DFT starts from a learned potential's guess (PET-MAD or PET-OMat) where that lies near the starting structure, and from the starting structure too where the guess goes far. A few collinear magnetic orders are tried wherever a moment survives, and the relaxation keeps the starting symmetry unless such an order lowers it. All this is at 0 K, for perfectly ordered crystals, without zero-point energy, spin–orbit coupling or a Hubbard U."}, "caution": "Some of these results are doubtful; see the notes after them.", "values": {"volume_Å3_per_atom": 9.89, "density_g_per_cm3": 4.15, "formation_energy_eV_per_atom": -2.628, "band_gap_eV": 2.37, "least_direct_gap_eV": 2.37, "magnetic_order": "antiferromagnetic", "net_spin_moment_μB_per_formula_unit": 0.0, "largest_atomic_spin_moment_μB": 3.84}, "structure": {"origin_choice": 2, "cell": {"a": 8.212}, "sites": [["Mn", "8a", 0.125, 0.125, 0.125], ["Al", "16d", 0.5, 0.5, 0.5], ["O", "32e", 0.2658, 0.2658, 0.2658]], "relaxed_in": "PBE+D3", "starting_structure": "a calculated one from the Materials Project", "before_relaxation": {"space_group": "Fd-3m", "origin_choice": 2, "cell": {"a": 8.187}, "sites": [["Mn", "8a", 0.125, 0.125, 0.125], ["Al", "16d", 0.5, 0.5, 0.5], ["O", "32e", 0.2664, 0.2664, 0.2664]]}}, "notes_on_the_results": {"notes": ["Relaxed MnAl₂O₄: space group Fd-3m, 14 atoms in the primitive cell, 9.89 Å³ per atom, 4.15 g/cm³", "Neighbours: Mn has 4 O at 2.00 Å [MnO₄ tetrahedron]. Al has 6 O at 1.93 Å [AlO₆ octahedron, angles 82 to 98°]. O has 3 Al at 1.93 Å and 1 Mn at 2.00 Å. The shortest Al–Al distance is 2.90 Å, Mn–Al 3.40 Å and Mn–Mn 3.56 Å.", "Formation energy: −2.628 eV per atom, from antiferromagnetic γ-Mn (space group I4/mmm, not its usual form), fcc Al (space group Fm-3m) and O₂ molecules.", "D3's coefficients for Mn aren't steady in this crystal. As its lengths go from 85% to 102%, their change moves D3's energy by 64 meV per atom, by the program s-dftd3. In our tests of HSE06+D3, crystals in which it moved by over 8 meV per atom typically came out 2% larger in volume than in r²SCAN+rVV10, and others 3% smaller. So this cell and its energy may be false.", "Magnetism: antiferromagnetic, with no net moment. Spins are opposed in all of the Mn–Mn pairs at 3.56 Å. The spins form alternating (100) layers, 2.1 Å apart. The moments within atomic spheres, whose radii are about 0.4 of each atom's shortest bond and so grow with it, are Mn ±3.84, O ±0.05 μB.", "This is the lowest state found from five collinear starts. On the structure relaxed from parallel spins, rougher runs with fewer k-points give the states these energies in meV per Mn, by the share of Mn–Mn pairs that are opposed: this order (all at 3.56 Å), −57; 3/4 at 3.56 Å, −48; half at 3.56 Å, −36; 1/4 at 3.56 Å, −20; parallel, 0. With the full k-points, and relaxed only where that promised a gain, this state lies 57 meV per Mn below parallel spins. This order promised next to none, so its structure is the one to which the parallel start relaxed.", "Band gap (PBE+D3): 2.37 eV, direct, at Γ. The valence bands are as high at a point near k = (0.29, 0.29, 0), to within 0.01 eV. Here k is in the reciprocal axes of the conventional cell."], "on_the_method": {"caveats": ["D3's coefficients for Mn aren't steady in this crystal. As its lengths go from 85% to 102%, their change moves D3's energy by 64 meV per atom, by the program s-dftd3. In our tests of HSE06+D3, crystals in which it moved by over 8 meV per atom typically came out 2% larger in volume than in r²SCAN+rVV10, and others 3% smaller. So this cell and its energy may be false.", "D3's coefficients change steeply with this crystal's size, which may have given it a false cell, energy, modulus or magnetic order."]}}, "run_times": {"this_calculation": ["PBE+D3 single point, 8 runs (spin-polarised): from 3 s (14 atoms, 4×4×4 k-mesh) to 7 s (14 atoms, 7×7×7 k-mesh) on 4 vCPUs (AMD EPYC), summing to 39 s.", "PBE+D3 relaxation (14 atoms, 4×4×4 k-mesh, spin-polarised, 5 steps): 5 s on 4 vCPUs (AMD EPYC).", "PBE+D3 single point with band energies, 2 runs (14 atoms, 7×7×7 k-mesh, spin-polarised): 9 s (bands at 9 k-points) and 10 s (bands at 33 k-points) on 4 vCPUs (AMD EPYC).", "s-dftd3, D3 dispersion energies at several volumes (14 atoms): 1 s on 4 vCPUs (AMD EPYC).", "Together these used 4.3 vCPU-minutes."]}}